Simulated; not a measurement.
{"formula": "La2ON", "space_group": "R-3m", "property": "relaxed structure and formation energy", "method": {"name": "r²SCAN", "program": "dft", "known_error": "On compounds other than oxides and halides in our tests, it missed measured formation enthalpies by 0.06 eV per atom and volumes by 1.6% on average. Its competing phases and elements may have used any of our builds. Put on one zero, their energies agreed within 0.13 meV per atom in nine of ten, but about one magnetic run in fifty ended in another state."}, "notes": ["A learned potential took the relaxation's first steps, and DFT finished it. No distortion of lower symmetry was looked for, except any that an order of spins or orbitals brings, so the crystal may be unstable against one.", "The hull is built from a list of measured and predicted phases of these elements, in the same method. Most of those were relaxed by a learned potential and then loosely by DFT, which in a few left the potential's cell as it was.", "The states at the Fermi level are averaged over about 0.1 eV.", "The formation energy is relative to double hcp La, O₂ molecules and N₂ molecules.", "Our list of phases has no other structure of this formula, so none was compared."], "structure": {"cell": {"a": 3.691, "c": 18.078}, "sites": [["La", "6c", 0, 0, 0.2482], ["O", "3a", 0, 0, 0], ["N", "3b", 0, 0, 0.5]], "relaxed_in": "r²SCAN", "before_relaxation": {"source": "a calculated one from the Alexandria database", "space_group": "R-3m", "cell": {"a": 3.691, "c": 18.179}, "sites": [["La", "6c", 0, 0, 0.2479], ["O", "3a", 0, 0, 0], ["N", "3b", 0, 0, 0.5]]}}, "values": {"formation_energy_eV_per_atom": -2.375, "energy_above_hull_meV_per_atom": 0, "cohesive_energy_eV_per_atom": 6.25, "band_gap_eV": 0.0, "states_at_fermi_level_per_eV_per_atom": 0.3, "unenhanced_sommerfeld_coefficient_mJ_per_K2_per_mol_of_atoms": 0.71, "density_g_per_cm3": 7.19, "volume_Å3_per_atom": 17.78, "magnetic_order": "none", "dimensions_of_bonding": 3, "is_polar": false, "nearest_neighbours_Å": {"La–N": 2.59, "La–O": 2.63}, "neighbours": {"La": "3 N at 2.59 Å and 3 O at 2.63 Å [LaN₃O₃ octahedron]", "O": "6 La at 2.63 Å", "N": "6 La at 2.59 Å"}, "shortest_distances_of_other_pairs_Å": {"La–La": 3.64}, "lowest_mixture_of_other_formulas": [{"formula": "La8O5N3", "space_group": "R-3m", "share_of_atoms": 0.571, "formation_energy_eV_per_atom": -2.553, "structure_is_by_analogy": true}, {"formula": "La3ON2", "space_group": "Immm", "share_of_atoms": 0.429, "formation_energy_eV_per_atom": -2.111, "structure_is_from": "Alexandria"}], "energy_above_that_mixture_meV_per_atom": -12}, "notes_on_the_results": {"notes": ["Through its 3 O and 3 N, La shares edges with 12 La, and corners with 6 La (La–N/O–La 180°).", "The relaxed crystal is itself among the listed phases, one from Alexandria.", "No lower state came from starting with parallel spins. The first, coarse run had moments, which died in the relaxation."]}, "run_times": {"relaxation_and_ground_state": ["The learned potential PET-MAD, first guess at the structure, which DFT may not use (4 atoms): 10 s on 4 vCPUs (Intel Xeon).", "r²SCAN single point, 4 runs (4 atoms): from 5 s (500 k-points, light settings) to 9 s (500 k-points, spin-polarised, light settings) on 4 vCPUs (AMD EPYC), summing to 27 s.", "r²SCAN relaxation (4 atoms, 500 k-points, spin-polarised, 5 steps): 26 s on 4 vCPUs (AMD EPYC).", "r²SCAN relaxation (4 atoms, 2,916 k-points, 4 steps): 8 s on 16 vCPUs (AMD EPYC).", "r²SCAN single point with band energies (4 atoms, 784 k-points, bands at 300 k-points): 14 s on 4 vCPUs (AMD EPYC).", "Together these used 7.3 vCPU-minutes."]}}